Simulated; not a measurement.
{"formula": "AgAl11O17", "space_group": "Ama2", "property": "electric field gradients and quadrupole couplings", "method": {"name": "r²SCAN", "program": "dft", "known_error": "In our tests on 74 crystals, 83 quadrupole couplings of various elements lay typically 10% from the measured ones, and within 25% four times in five, though small ones can be far off."}, "notes": ["The gradients are for atoms at rest. Vzz is the tensor's principal value of largest size. A coupling is the size of eQVzz/h, for the isotope's tabulated quadrupole moment Q (Stone, IAEA, INDC(NDS)-0833, 2021). A site's number counts its element's sites in the structure's order.", "The remaining notes are on the crystal's structure and ground state.", "r²SCAN puts Cu's and Ag's filled d levels too high, so such a compound's gap is typically 0.8 to 1.5 eV too narrow, and can close."], "caution": "Some of these results are doubtful; see the notes after them.", "structure": {"cell": {"a": 22.576, "b": 9.696, "c": 5.597}, "sites": [["Ag", "4b", 0.25, 0.1911, -0.0206], ["Al", "4a", 0, 0, 0.4062], ["Al", "8c", 0.0248, 0.3333, 0.4048], ["Al", "8c", 0.1064, 0.0832, 0.154], ["Al", "8c", 0.1076, 0.0839, 0.6566], ["Al", "8c", 0.1064, 0.3328, 0.9044], ["Al", "8c", 0.1756, 0.3334, 0.4053], ["O", "4b", 0.25, 0.3244, 0.378], ["O", "8c", 0.0498, 0.1572, 0.4049], ["O", "8c", 0.0498, 0.4212, 0.1408], ["O", "8c", 0.0496, 0.4214, 0.6694], ["O", "8c", 0.0555, 0.1664, 0.9044], ["O", "8c", 0.1412, -0.0001, 0.4048], ["O", "8c", 0.1459, 0.2493, 0.6596], ["O", "8c", 0.1459, 0.0026, 0.9064], ["O", "8c", 0.1453, 0.2484, 0.1504]], "relaxed_in": "r²SCAN", "starting_structure": "a calculated one from the Alexandria database"}, "values": {"sites": {"Ag": {"Vzz_1e21_V_per_m2": 8.41, "asymmetry": 0.29}, "Al1": {"Vzz_1e21_V_per_m2": 0.31, "asymmetry": 0.0, "Vzz_axis": "along a", "isotope": "27Al", "quadrupole_coupling_size_MHz": 1.09, "highest_NQR_line_MHz": 0.328}, "Al2": {"Vzz_1e21_V_per_m2": 0.6, "asymmetry": 0.06, "Vzz_axis": "along a (towards a neighbouring O)", "isotope": "27Al", "quadrupole_coupling_size_MHz": 2.11, "highest_NQR_line_MHz": 0.632}, "Al3": {"Vzz_1e21_V_per_m2": 1.52, "asymmetry": 0.66, "Vzz_axis": "at 72° to its shortest bond (to O)", "isotope": "27Al", "quadrupole_coupling_size_MHz": 5.39, "highest_NQR_line_MHz": 1.51}, "Al4": {"Vzz_1e21_V_per_m2": 1.69, "asymmetry": 0.64, "Vzz_axis": "at 73° to its shortest bond (to O)", "isotope": "27Al", "quadrupole_coupling_size_MHz": 5.98, "highest_NQR_line_MHz": 1.68}, "Al5": {"Vzz_1e21_V_per_m2": 1.52, "asymmetry": 0.65, "Vzz_axis": "at 72° to its shortest bond (to O)", "isotope": "27Al", "quadrupole_coupling_size_MHz": 5.4, "highest_NQR_line_MHz": 1.51}, "Al6": {"Vzz_1e21_V_per_m2": -2.52, "asymmetry": 0.2, "Vzz_axis": "towards a neighbouring O", "isotope": "27Al", "quadrupole_coupling_size_MHz": 8.93, "highest_NQR_line_MHz": 2.66}, "O1": {"Vzz_1e21_V_per_m2": -2.88, "asymmetry": 0.84, "isotope": "17O", "quadrupole_coupling_size_MHz": 1.78, "highest_NQR_line_MHz": 0.483}, "O2": {"Vzz_1e21_V_per_m2": 3.55, "asymmetry": 0.11, "isotope": "17O", "quadrupole_coupling_size_MHz": 2.2, "highest_NQR_line_MHz": 0.658}, "O3": {"Vzz_1e21_V_per_m2": 3.52, "asymmetry": 0.11, "isotope": "17O", "quadrupole_coupling_size_MHz": 2.18, "highest_NQR_line_MHz": 0.652}, "O4": {"Vzz_1e21_V_per_m2": 3.57, "asymmetry": 0.15, "isotope": "17O", "quadrupole_coupling_size_MHz": 2.21, "highest_NQR_line_MHz": 0.66}, "O5": {"Vzz_1e21_V_per_m2": 3.48, "asymmetry": 0.04, "isotope": "17O", "quadrupole_coupling_size_MHz": 2.16, "highest_NQR_line_MHz": 0.647}, "O6": {"Vzz_1e21_V_per_m2": -2.83, "asymmetry": 0.0, "isotope": "17O", "quadrupole_coupling_size_MHz": 1.75, "highest_NQR_line_MHz": 0.526}, "O7": {"Vzz_1e21_V_per_m2": -3.73, "asymmetry": 0.68, "isotope": "17O", "quadrupole_coupling_size_MHz": 2.31, "highest_NQR_line_MHz": 0.643}, "O8": {"Vzz_1e21_V_per_m2": -3.72, "asymmetry": 0.69, "isotope": "17O", "quadrupole_coupling_size_MHz": 2.31, "highest_NQR_line_MHz": 0.643}, "O9": {"Vzz_1e21_V_per_m2": -2.82, "asymmetry": 0.78, "isotope": "17O", "quadrupole_coupling_size_MHz": 1.75, "highest_NQR_line_MHz": 0.479}}}, "ground_state": {"method": "r²SCAN", "program": "dft", "energy_above_hull_meV_per_atom": 43, "magnetic_order": "none"}, "notes_on_the_results": {"notes": ["By Löwdin's projections, Al4's p orbital along the axis of Vzz holds 0.40 electrons, and the two across it 0.41 each on average; Al5's p orbital along the axis of Vzz holds 0.41 electrons, and the two across it 0.41 each on average; Al6's p orbital along the axis of Vzz holds 0.41 electrons, and the two across it 0.38 each on average. These counts move charge from anions to cations, so they compare only between sites with like neighbours, and to about 0.03 electron. In our tests an imbalance of under 0.2 electron followed the gradient poorly.", "Where the asymmetry is near 1, Vzz's sign and axis say little.", "The remaining notes are on the crystal's structure and ground state.", "The crystal's relaxation moved far from the starting structure."]}, "run_times": {"this_property": ["r²SCAN single point with electric field gradients (58 atoms, 96 k-points): 38 s on 16 vCPUs (AMD EPYC).", "r²SCAN single point (58 atoms, 96 k-points): 94 s on 16 vCPUs (Intel Xeon).", "Together these used 35 vCPU-minutes."]}}